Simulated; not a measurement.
{"formula": "Cs5AgF6", "space_group": "C2/m", "property": "spin–orbit splittings at the band edges", "method": {"name": "r²SCAN with spin–orbit coupling", "program": "dft", "known_error": "In our tests on 11 semiconductors with no atom heavier than tellurium, r²SCAN's split-off energies were typically 5% under the measured ones (in Carrier and Wei, arXiv:cond-mat/0403409), while its gaps are usually too narrow, and its spin splittings have had only one test against measurement (Sakano et al., arXiv:1205.3005)."}, "notes": ["The bands, and so the gap, were made self-consistent with spin–orbit coupling, with no atom moved.", "The crystal has an inversion, which with time reversal keeps every level twofold, so no band's spins are split.", "Coordinates of k are in the reciprocal axes of the conventional cell.", "The remaining notes are on the crystal's structure and ground state.", "r²SCAN puts Cu's and Ag's filled d levels too high, so such a compound's gap is typically 1 to 2 eV too narrow, and can close."], "structure": {"cell": {"a": 7.176, "b": 12.595, "c": 7.128, "beta": 108.86}, "sites": [["Cs", "2a", 0, 0, 0], ["Cs", "4g", 0, 0.3402, 0], ["Cs", "4h", 0, 0.1734, 0.5], ["Ag", "2d", 0, 0.5, 0.5], ["F", "4i", 0.3047, 0, 0.6817], ["F", "8j", 0.2403, 0.1666, 0.2376]], "relaxed_in": "r²SCAN", "starting_structure": "a calculated one from the Alexandria database"}, "values": {"r²SCAN_gap_without_the_coupling_eV": 3.69, "r²SCAN_gap_with_the_coupling_eV": 3.65, "valence_top_at": "zone-boundary point k = (0, 1, 0.5)", "conduction_bottom_at": "Γ", "valence_spin_splitting_meV": 0, "valence_spin_splitting_coefficient_α_eV_Å": 0, "conduction_spin_splitting_meV": 0, "conduction_spin_splitting_coefficient_α_eV_Å": 0}, "ground_state": {"method": "r²SCAN", "program": "dft", "energy_above_hull_meV_per_atom": 52, "magnetic_order": "none"}, "notes_on_the_results": {"notes": ["Without the coupling, neither edge is a threefold level that lies clear of the other bands, so no split-off energy is given."]}, "run_times": {"this_property": ["r²SCAN+SOC single point with band energies (12 atoms, 36 k-points, with a search for the band edges over many further k-points): 17 s on 16 vCPUs (Intel Xeon)."]}}